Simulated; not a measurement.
{"formula": "CuVO4", "space_group": "Imma", "property": "phonon spectrum", "method": {"name": "harmonic phonons by finite displacements in r²SCAN+rVV10", "program": "The DFT code for the forces and phonopy 4.13 for the interpolation, with our own scripts for the force constants and sums", "known_error": "In our tests of r²SCAN on insulators without moments, the highest optical frequency at Γ, without any longitudinal shift, was typically 1.3% from the measured one (91 crystals) and the entropy at 298 K 1.2% (62), with nine in ten within about 6 and 4%, but one soft polar mode was 30% too low."}, "notes": ["The force constants are from frozen waves at 5 distinct wavevectors, on a superlattice that is at least 11 Å across.", "The LO–TO splitting is from Born charges and ε∞ found by perturbation theory with r²SCAN.", "The optical frequencies at Γ are without the shift of the longitudinal modes.", "The sums over the modes are given whether or not the crystal survives to each temperature, and leave out anharmonicity and thermal expansion.", "An instability between the calculated wavevectors could be missed, as could a weak one to a uniform strain.", "The Debye temperature is that of a Debye spectrum with the same mean frequency, and can lie far from the usual one, which rests on the sound waves.", "Wavevectors q are in the reciprocal axes of the conventional cell."], "caution": "Some of these results are doubtful; see the notes after them.", "structure": {"cell": {"a": 5.588, "b": 6.104, "c": 7.448}, "sites": [["Cu", "4c", 0.25, 0.25, 0.25], ["V", "4e", 0, 0.25, 0.711], ["O", "8h", 0, 0.057, 0.2327], ["O", "8i", 0.2406, 0.25, 0.5796]], "relaxed_in": "r²SCAN+rVV10", "starting_structure": "a calculated one from the Alexandria database"}, "values": {"has_imaginary_modes": false, "highest_frequency_cm-1": 930, "optical_frequencies_at_gamma_cm-1": [34, 79, 160, 167, 186, 188, 202, 218, 237, 258, 277, 283, 291, 306, 331, 332, 361, 396, 422, 443, 467, 524, 546, 598, 618, 657, 698, 704, 728, 756, 850, 895, 909], "highest_longitudinal_frequency_at_gamma_cm-1": 921, "frequencies_at_zone_boundary_cm-1": {"q = (0, 0, 1)": [56, 58, 69, 112, 145, 150, 160, 179, 206, 209, 217, 250, 269, 269, 281, 285, 316, 327, 329, 343, 401, 419, 460, 481, 524, 546, 583, 613, 658, 697, 710, 743, 746, 851, 905, 913], "q = (0, 1/2, 1/2)": [70, 80, 102, 123, 136, 138, 173, 189, 191, 217, 229, 236, 255, 261, 267, 298, 302, 311, 364, 401, 409, 422, 453, 455, 526, 595, 611, 626, 648, 656, 726, 754, 754, 849, 896, 908], "q = (1/2, 0, 1/2)": [93, 103, 144, 146, 159, 162, 165, 172, 237, 240, 247, 252, 273, 274, 293, 294, 303, 317, 325, 346, 391, 408, 432, 443, 570, 572, 636, 636, 646, 651, 711, 722, 842, 846, 892, 910], "q = (1/2, 1/2, 0)": [110, 110, 143, 143, 179, 179, 186, 186, 202, 202, 246, 246, 277, 277, 293, 293, 323, 323, 347, 347, 399, 399, 432, 432, 573, 573, 652, 652, 664, 664, 682, 682, 846, 846, 891, 891]}, "dispersion_cm-1": {"(ζ, 0, 0)": {"ζ = 0": [0, 0, 0, 79, 150, 167, 181, 186, 202, 218, 237, 256, 258, 277, 283, 291, 306, 331, 332, 361, 396, 422, 443, 467, 524, 547, 598, 618, 679, 698, 704, 728, 850, 870, 895, 909], "ζ = 1/2*": [82, 103, 147, 150, 154, 168, 171, 172, 230, 230, 248, 259, 269, 273, 296, 299, 299, 316, 321, 345, 399, 408, 431, 443, 569, 572, 633, 635, 646, 649, 712, 716, 845, 847, 895, 911], "ζ = 1": [56, 58, 69, 112, 145, 150, 160, 179, 206, 209, 217, 250, 269, 269, 281, 285, 316, 327, 329, 343, 401, 419, 460, 481, 524, 546, 583, 613, 658, 697, 710, 743, 746, 851, 905, 913]}, "(0, ζ, 0)": {"ζ = 0": [0, 0, 0, 34, 79, 160, 167, 186, 188, 216, 218, 237, 258, 277, 283, 291, 326, 332, 361, 396, 422, 443, 444, 467, 524, 547, 598, 618, 657, 704, 728, 756, 760, 850, 895, 909], "ζ = 1/2*": [61, 102, 113, 115, 120, 141, 180, 187, 194, 213, 224, 245, 259, 263, 267, 295, 302, 309, 363, 397, 410, 423, 453, 456, 525, 596, 611, 625, 646, 656, 718, 755, 758, 852, 902, 904], "ζ = 1": [56, 58, 69, 112, 145, 150, 160, 179, 206, 209, 217, 250, 269, 269, 281, 285, 316, 327, 329, 343, 401, 419, 460, 481, 524, 546, 583, 613, 658, 697, 710, 743, 746, 851, 905, 913]}, "(0, 0, ζ)": {"ζ = 0": [0, 0, 0, 34, 79, 160, 186, 188, 188, 202, 218, 237, 258, 277, 283, 306, 314, 331, 332, 361, 396, 422, 443, 483, 524, 547, 598, 618, 657, 698, 712, 728, 756, 850, 895, 921], "ζ = 1/2": [37, 42, 49, 85, 116, 154, 171, 183, 197, 206, 217, 243, 263, 272, 284, 299, 313, 327, 330, 354, 398, 422, 453, 481, 524, 546, 589, 616, 658, 697, 710, 737, 754, 850, 899, 917], "ζ = 1": [56, 58, 69, 112, 145, 150, 160, 179, 206, 209, 217, 250, 269, 269, 281, 285, 316, 327, 329, 343, 401, 419, 460, 481, 524, 546, 583, 613, 658, 697, 710, 743, 746, 851, 905, 913]}}, "density_of_states": {"bin_width_cm-1": 50, "percent_of_modes": [0, 4, 8, 11, 8, 12, 8, 6, 6, 3, 2, 4, 5, 6, 5, 1, 2, 5, 3]}, "mean_frequency_cm-1": 409, "mean_frequency_by_element_cm-1": {"Cu": 273, "V": 341, "O": 460}, "debye_temperature_of_the_mean_frequency_K": 785, "widest_gap_cm-1": 41, "branch_groups": [{"branches": 24, "range_cm-1": [0, 483], "kinetic_energy_percent": {"O": 57, "Cu": 22, "V": 21}}, {"branches": 12, "range_cm-1": [524, 930], "kinetic_energy_percent": {"O": 85}}], "zero_point_energy_meV_per_atom": 76.1, "vibrational_free_energy_meV_per_atom": {"50 K": 76, "100 K": 75, "200 K": 67, "298 K": 52, "600 K": -26, "1000 K": -184}, "vibrational_entropy_J_per_K_mol_atoms": {"50 K": 0.9, "100 K": 3.9, "200 K": 11.0, "298 K": 17.4, "600 K": 31.7, "1000 K": 43.7}, "isochoric_heat_capacity_J_per_K_mol_atoms": {"50 K": 2.2, "100 K": 6.9, "200 K": 13.9, "298 K": 17.9, "600 K": 22.6, "1000 K": 24.0}, "isochoric_specific_heat_at_298_K_J_per_g_K": 0.601, "mean_on_site_force_constant_N_per_m": {"Cu": 397, "V": 526, "O": 254}, "rms_displacement_along_one_axis_at_298_K_Å": null, "rms_displacement_along_one_axis_at_0_K_Å": null, "rms_displacement_by_axis_at_298_K_Å": null}, "ground_state": {"method": "r²SCAN+rVV10", "program": "dft", "energy_above_hull_meV_per_atom": 83, "magnetic_order": "none"}, "notes_on_the_results": {"notes": ["No mode is imaginary at the wavevectors that were calculated. Between them the interpolation dips to 59i cm⁻¹ in a few modes, which is probably its own error. Calculated directly at q = (0, 0, 1/2), where it gave 59i, the lowest mode is 37 cm⁻¹.", "The zone's boundary is listed only where a wave doubles the cell. The softest mode there has 37% of its kinetic energy on Cu, 33% on V and 30% on O, and moves the atoms mostly along b.", "The displacements are unsettled and may be far off, and the sums at 50 to 200 K are less sure than the rest, since they rest on the longest waves, which the interpolation makes too soft.", "The dispersion's lines are in the reciprocal axes of the conventional cell, and run from Γ up to the wave that doubles the primitive cell. A point with * is interpolated, which is least sure for the lowest branches, and can make a real mode imaginary. At ζ = 0 the longitudinal modes have their shift for that direction. Here the interpolation may well make the lowest modes too soft.", "The remaining notes are on the crystal's structure and ground state.", "Learned potentials relaxed some other structures of this formula and put them higher, and DFT didn't calculate them, so one may still be lower.", "In r²SCAN+rVV10, a gap as narrow as this crystal's is often half the real one, or less."]}, "run_times": {"this_property": ["r²SCAN+rVV10 single point, 61 runs: from 9 s (12 atoms, 8×8×8 k-mesh) to 2.0 min (48 atoms, 100 k-points) on 16 vCPUs (AMD EPYC), summing to 48 min.", "r²SCAN DFPT permittivity and Born charges with their ground state (12 atoms, 192 k-points, further k-points of its own for the field's response): 22 s on 16 vCPUs (AMD EPYC).", "phonopy, phonon spectrum and thermal properties from given force constants (12 atoms): 7 s on 4 vCPUs (AMD EPYC).", "phonopy, phonon density of states from given force constants (12 atoms): 4 s on 4 vCPUs (AMD EPYC).", "phonopy, phonon dispersion from given force constants (12 atoms): 1 s on 4 vCPUs (AMD EPYC).", "Together these used 13 vCPU-hours."]}}